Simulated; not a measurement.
{"formula": "Mn2Ti3S8", "space_group": "C2/m", "property": "band gap", "method": {"name": "HSE06, without phonons or spin–orbit coupling", "program": "dft", "known_error": "In our tests on 44 magnetic insulators of 3d metals, HSE06 missed the measured gap, mostly an edge of absorption, by 0.7 eV on average, and was usually too wide."}, "notes": ["Whether the gap is direct is judged in the zone of the magnetic cell, which is twice as large as the crystal's primitive cell and folds its bands.", "HSE06 can hold up moments and open a false gap in a compound that is really a metal, as many with one d electron or a mixed valence are.", "The remaining notes are on the crystal's structure and ground state.", "r²SCAN can choose the wrong magnetic order, or give one to a crystal that really has none."], "caution": "The crystal's structure or ground state is in some doubt; see the notes after the results.", "structure": {"cell": {"a": 11.615, "b": 7.004, "c": 6.104, "beta": 93.97}, "sites": [["Mn", "4i", 0.2757, 0, 0.9514], ["Ti", "2a", 0, 0, 0], ["Ti", "4h", 0, 0.2544, 0.5], ["S", "4i", 0.117, 0, 0.3425], ["S", "4i", 0.3835, 0, 0.631], ["S", "8j", 0.1235, 0.2396, 0.8445]], "relaxed_in": "r²SCAN", "starting_structure": "a calculated one from the Alexandria database"}, "values": {"band_gap_eV": 0.66, "gap_type": "indirect, but nearly direct", "least_direct_gap_eV": 0.67}, "ground_state": {"method": "r²SCAN", "program": "dft", "energy_above_hull_meV_per_atom": 39, "band_gap_eV": 0.12, "magnetic_order": "antiferromagnetic"}, "notes_on_the_results": {"notes": ["The remaining notes are on the crystal's structure and ground state.", "Calculated moments can open a gap as narrow as this crystal's in one that is really a metal, as r²SCAN's do in TaSe₂, though a real gap may also be wider."]}, "run_times": {"this_property": ["HSE06 single point with band energies, 2 runs (26 atoms, 18 k-points, spin-polarised): 74 s (bands at 8 k-points) and 77 s (bands at 7 k-points) on 16 vCPUs (AMD EPYC).", "PBEsol+U single point (26 atoms, 6 k-points, spin-polarised): 13 s on 4 vCPUs (AMD EPYC).", "HSE06 single point (26 atoms, 18 k-points, spin-polarised): 54 s on 16 vCPUs (AMD EPYC).", "Together these used 56 vCPU-minutes."]}}